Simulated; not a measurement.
{"formula": "C8H8O4Zn", "space_group": "P-1", "property": "Seebeck coefficient against doping and temperature", "of": {"carriers": "electrons"}, "method": {"name": "Boltzmann equation at a constant relaxation time, on r²SCAN's bands with spin–orbit coupling and without rVV10", "program": "The DFT code and BoltzTraP2 26.3.1", "known_error": "In our only tests with gaps over 1 eV in r²SCAN, on three oxides and TiCoSb, whose gaps reach 2.2 eV, it fell short of all 14 measured coefficients, typically by a third. Our checks add no k-points between the lines that a note describes, so a value can occasionally be off by several times what they show, above all where many bands cross near an edge, as in a supercell."}, "notes": ["Each mass is that of one parabolic band with as many electrons and the same conductivity or Seebeck coefficient.", "While one sign of carrier conducts, the coefficient depends on how the relaxation time changes with energy, and not on its length. The second set of values has scattering in proportion to the density of states, which in doped crystals missed measurements by more, nearly always falling short, and sometimes had the wrong sign.", "The highest power factor is sought among the dopings of 10¹⁷ to 10²¹ per cm³ that give the coefficient the carriers' own sign, and leave the Fermi level within 0.5 eV of the gap.", "Doping only moves the Fermi level in the static crystal's bands, which is crude at 10²¹ per cm³. Phonon drag and polarons are left out, and whether the crystal can be so doped or so heated isn't calculated.", "The remaining notes are on the crystal's structure and ground state.", "The gap in r²SCAN+rVV10 is typically 20 to 30% too narrow, by our tests."], "caution": "Some of these results are doubtful; see the notes after them.", "structure": {"cell": {"a": 4.835, "b": 6.562, "c": 12.778, "alpha": 98.78, "beta": 101, "gamma": 94}, "sites": [["Zn", "2i", 0.2371, 0.3123, 0.4198], ["H", "2i", 0.0391, 0.103, 0.6959], ["H", "2i", 0.0447, 0.8905, 0.8324], ["H", "2i", 0.1097, 0.1598, 0.9972], ["H", "2i", 0.1678, 0.5103, 0.7668], ["H", "2i", 0.1996, 0.5136, 0.9742], ["H", "2i", 0.4127, 0.9384, 0.8785], ["H", "2i", 0.3402, 0.7543, 0.2013], ["H", "2i", 0.5084, 0.5789, 0.8474], ["C", "2i", 0.184, 0.1924, 0.9257], ["C", "2i", 0.2234, 0.0101, 0.8455], ["C", "2i", 0.2341, 0.3887, 0.9132], ["C", "2i", 0.2489, 0.0736, 0.7364], ["C", "2i", 0.3395, 0.4512, 0.8192], ["C", "2i", 0.3469, 0.8969, 0.6665], ["C", "2i", 0.4516, 0.27, 0.7541], ["C", "2i", 0.4895, 0.3348, 0.6489], ["O", "2i", 0.1786, 0.7427, 0.6155], ["O", "2i", 0.2954, 0.2711, 0.567], ["O", "2i", 0.2929, 0.5448, 0.3482], ["O", "2i", 0.3914, 0.0918, 0.3346]], "relaxed_in": "r²SCAN+rVV10", "starting_structure": "a measured one from the Crystallography Open Database"}, "values": {"net_doping_per_cm3": [1e+18, 1e+19, 1e+20, 1e+21], "seebeck_coefficient_microvolt_per_K": {"300 K": [-556, -359, -170, -23], "600 K": [-625, -427, -230, -47], "900 K": [-662, -464, -266, -77]}, "seebeck_coefficient_with_scattering_by_density_of_states_microvolt_per_K": {"300 K": [-518, -322, -145, -2], "600 K": [-599, -401, -206, -14], "900 K": [-635, -436, -239, -39]}, "seebeck_coefficient_by_axis_microvolt_per_K": {"best conducting": {"300 K": [-564, -366, -176, -28], "600 K": [-632, -433, -236, -51], "900 K": [-667, -468, -270, -78]}, "second": {"300 K": [-561, -364, -173, -16], "600 K": [-625, -427, -229, -35], "900 K": [-658, -459, -261, -66]}, "third": {"300 K": [-497, -299, -105, -14], "600 K": [-567, -369, -175, -109], "900 K": [-648, -450, -261, -172]}}, "conductivity_over_relaxation_time_1e18_per_ohm_m_s": {"300 K": [0.016, 0.16, 1.5, 11], "600 K": [0.014, 0.14, 1.3, 9.1], "900 K": [0.011, 0.11, 1.1, 7.3]}, "conductivity_over_relaxation_time_by_axis_1e18_per_ohm_m_s": {"best conducting": {"300 K": [0.025, 0.25, 2.4, 19], "600 K": [0.022, 0.22, 2.2, 16], "900 K": [0.019, 0.19, 1.8, 13]}, "second": {"300 K": [0.018, 0.18, 1.8, 12], "600 K": [0.016, 0.16, 1.6, 10], "900 K": [0.013, 0.13, 1.2, 8.0]}, "third": {"300 K": [0.0045, 0.044, 0.32, 0.62], "600 K": [0.0024, 0.023, 0.2, 0.78], "900 K": [0.0016, 0.016, 0.14, 0.91]}}, "fermi_level_above_the_conduction_band_bottom_eV": {"300 K": [-0.1, -0.04, 0.03, 0.22], "600 K": [-0.26, -0.14, -0.01, 0.2], "900 K": [-0.45, -0.27, -0.08, 0.16]}, "conductivity_mass_in_electron_masses": {"300 K": [1.8, 1.8, 1.9, 2.6], "600 K": [2.1, 2.1, 2.1, 3.1], "900 K": [2.6, 2.6, 2.6, 3.9]}, "seebeck_mass_in_electron_masses": {"300 K": [1.6, 1.6, 1.6, 0.77], "600 K": [1.4, 1.4, 1.3, 0.79], "900 K": [1.2, 1.2, 1.2, 0.89]}, "highest_power_factor_over_relaxation_time_1e10_W_per_m_K2_s": {"300 K": 4.3, "600 K": 7.6, "900 K": 8.9}, "doping_at_that_power_factor_per_cm3": {"300 K": 1e+20, "600 K": 2e+20, "900 K": 3e+20}, "seebeck_coefficient_at_that_power_factor_microvolt_per_K": {"300 K": -161, "600 K": -176, "900 K": -188}, "gap_of_these_bands_eV": 4.72}, "ground_state": {"method": "r²SCAN+rVV10", "program": "dft", "energy_above_hull_meV_per_atom": 151, "magnetic_order": "none"}, "notes_on_the_results": {"notes": ["The bands have a gap of 4.72 eV, against a gap of 4.72 eV without spin–orbit coupling.", "The sums count the calculated bands' states within 1.2 eV of the band edges, with BoltzTraP2's limit on the Fermi function's argument (fd._FD_XMAX) set to 60. For the second set, our script finds the mean squared velocity at each energy in bins of 0.005 meV, on up to eight randomly shifted k-meshes.", "BoltzTraP2 interpolated the bands from 357 k-points that symmetry leaves distinct, and misses further points near the edges by about 1 meV. The crystal's lattice planes lie up to 12.4 Å apart, so each k-point near a band edge was put on a line of 12 across the zone, at right angles to those planes. As a check, the sums were repeated with lines of half as many, and with a Fourier series that is smoother from one line to the next, each time with other random shifts. That changes the given tables of Seebeck coefficients and conductivities by 5% or less, with a coefficient's size taken as at least 86 μV/K and at most 500.", "The values without an axis are for grains of all orientations side by side. In so low a symmetry the axes are the conductivity's principal ones, which are found anew at each doping and temperature. It can conduct under 5% as well along the third as it does at best, so the coefficient there is of little use.", "The remaining notes are on the crystal's structure and ground state.", "Its volume ends 7% smaller than in the measured structure from which it began. The calculation leaves out thermal and zero-point expansion."]}, "run_times": {"this_property": ["r²SCAN single point, 2 runs (42 atoms): 10 s (30 k-points) and 18 s (120 k-points) on 16 vCPUs (AMD EPYC).", "r²SCAN single point with band energies, 2 runs (42 atoms, 30 k-points): 13 s (bands at 7 k-points) and 32 s (bands at 132 k-points) on 16 vCPUs (AMD EPYC).", "r²SCAN+SOC single point with band energies, 2 runs (42 atoms, 30 k-points): 37 s (bands at 88 k-points) and 2.3 min (bands at 61 k-points) on 16 vCPUs.", "r²SCAN+SOC single point with band energies (42 atoms, 30 k-points, bands at 238 k-points): 6.1 min on 16 vCPUs (Intel Xeon).", "BoltzTraP2, band interpolation and Boltzmann transport, 3 runs (42 atoms, 16 bands): from 18 s (180 irreducible k-points) to 23 s (357 irreducible k-points) on 4 vCPUs (AMD EPYC), summing to 62 s.", "Together these used 2.8 vCPU-hours."]}}